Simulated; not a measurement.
{"formula": "RhIrPt14", "space_group": "Amm2", "property": "Bader charges", "method": {"name": "r²SCAN, with Bader's analysis of the density", "program": "our DFT code", "known_error": "In our tests on over 100 crystals, our DFT code's and VASP's mean charges of an element differed by 0.01 e in the median, and by about 0.3 e at most, in perchlorates, where our DFT code's match a calculation with all the electrons."}, "notes": ["Sites are numbered by element in the order of the structure's list, and are given only where an element's atoms differ by 0.05 e or more.", "A Bader charge is not an oxidation state: in a salt it's usually smaller, and in an alloy it also counts how the atoms share the space.", "Our own script averages the atoms' charges, and gives any maximum of the density on a bond between two like atoms of a non-metal or metalloid to those atoms.", "Electrons between the atoms, as in an electride, count as an atom's unless the density has a maximum there.", "The values leave out spin–orbit coupling.", "The remaining notes are on the crystal's structure and ground state.", "r²SCAN can give a metal moments that are too large, or that the real one lacks, and can choose the wrong order."], "caution": "The crystal's structure or ground state is in some doubt; see the notes after the results.", "values": {"mean_charges_e": {"Rh": 0.29, "Ir": 0.12, "Pt": -0.03}, "charges_of_unlike_sites_e": {"Pt1": -0.04, "Pt2": -0.02, "Pt3": -0.01, "Pt4": -0.02, "Pt5": -0.07, "Pt6": -0.01, "Pt7": -0.03}, "mean_basin_volumes_Å3": {"Rh": 13.4, "Ir": 15.1, "Pt": 15.3}}, "structure": {"cell": {"a": 9.195, "b": 5.523, "c": 9.577}, "sites": [["Rh", "2a", 0, 0, 0], ["Ir", "2a", 0, 0, 0.5001], ["Pt", "2b", 0.5, 0, 0.1672], ["Pt", "2b", 0.5, 0, 0.6672], ["Pt", "4c", 0.2476, 0, 0.3346], ["Pt", "4c", 0.2489, 0, 0.8344], ["Pt", "4d", 0, 0.2497, 0.7505], ["Pt", "4e", 0.5, 0.2499, 0.4176], ["Pt", "8f", 0.2453, 0.2498, 0.5831]], "relaxed_in": "r²SCAN", "starting_structure": "a calculated one from the Alexandria database"}, "ground_state": {"method": "r²SCAN", "program": "our DFT code", "energy_above_hull_meV_per_atom": 53, "magnetic_order": "ferromagnetic"}, "notes_on_the_results": {"notes": ["The remaining notes are on the crystal's structure and ground state.", "The ground state leaves out spin–orbit coupling, which is strong on Rh, and can change or remove the moments, and with them the order and any gap.", "A further run with spin–orbit coupling ended with markedly other moments than the ground state's, which may or may not be the coupling's doing."]}, "run_times": {"this_property": ["Our DFT code, r²SCAN single point with Bader charges (16 atoms, 960 k-points, spin-polarised): 6.8 min on 16 vCPUs (Intel Xeon)."]}}